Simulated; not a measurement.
{"formula": "Sc5CP2", "space_group": "Pbam", "property": "plasma frequency and Fermi velocity", "method": {"name": "r²SCAN", "program": "The DFT code and BoltzTraP2 26.3.1", "known_error": "In our tests on 28 metals, its plasma frequencies missed the measured ones by 13% in the median and were mostly too high, most of all in the magnets Fe and FeSn, at 1.7 and 2.6 times the measured."}, "notes": ["BoltzTraP2 interpolated the bands from 875 irreducible k-points. The sums over the Fermi surface are at 300 K, without spin–orbit coupling. The plasma frequency is Drude's, unscreened. All electrons are taken to have one mean free path λ, which isn't calculated. Correlations that make electrons heavier are left out."], "values": {"plasma_frequency_eV": 2.19, "rms_fermi_velocity_1e5_m_per_s": 2.36, "resistivity_times_mean_free_path_1e-16_ohm_m2": 26.1, "lowest_plasma_frequency_eV": 1.56, "highest_plasma_frequency_eV": 2.81, "resistivity_times_mean_free_path_along_best_axis_1e-16_ohm_m2": 17.0, "resistivity_times_mean_free_path_along_worst_axis_1e-16_ohm_m2": 48.7}, "structure": {"cell": {"a": 7.172, "b": 10.354, "c": 3.682}, "sites": [["Sc", "2a", 0, 0, 0], ["Sc", "4g", 0.1299, 0.3049, 0], ["Sc", "4h", 0.1816, 0.5634, 0.5], ["C", "2c", 0, 0.5, 0], ["P", "4h", 0.0833, 0.826, 0.5]], "relaxed_in": "r²SCAN", "starting_structure": "a calculated one from the Alexandria database"}, "ground_state": {"method": "r²SCAN", "program": "dft", "energy_above_hull_meV_per_atom": 24, "magnetic_order": "none"}, "notes_on_the_results": {"notes": ["The plasma frequency is 2.81 eV along c, 2.01 along a and 1.56 along b, with a root mean square of 2.19. On their own k-mesh, these sums have 0.56 states per eV and atom at the Fermi level.", "The resistivity times λ is 17.0 × 10⁻¹⁶ Ω m² along c, 28.2 along a and 48.7 along b, with a harmonic mean of 26.1."]}, "run_times": {"this_property": ["r²SCAN single point with band energies, 7 runs (16 atoms, 168 k-points): from 8 s (bands at 60 k-points) to 32 s (bands at 320 k-points) on 16 vCPUs (AMD EPYC), summing to 2.6 min.", "BoltzTraP2, band interpolation and Boltzmann transport, 4 runs (16 atoms, 10 bands): from 3 s (352 irreducible k-points) to 8 s (875 irreducible k-points) on 4 vCPUs (AMD EPYC), summing to 19 s.", "Together these used 43 vCPU-minutes."]}}